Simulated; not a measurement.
{"formula": "CsHg(SO4)2", "space_group": "P-3", "property": "magnetic ground state among collinear orders", "method": {"name": "r²SCAN", "program": "dft", "known_error": "On oxides and halides that come out as metals without a U in our tests, it told rightly whether a magnet has a net moment or is an antiferromagnet in 25 of 44, and gave moments to 32 of 38 that have no magnetic order. Its competing phases and elements may have used any of our builds. Put on one zero, their energies agreed within 0.13 meV per atom in nine of ten, but about one magnetic run in fifty ended in another state."}, "notes": ["The moments are spins alone, and a site's is that within a sphere whose radius is about 0.4 of its atom's shortest bond.", "A label such as O1 counts that element's sites, in the structure's order.", "The values with spin–orbit coupling rest on a further run, with no atom moved and the spins started along c. All the others leave it out.", "Without a U, r²SCAN can turn an insulating oxide or halide with moments into a metal.", "r²SCAN can give a metal moments that are too large, or that the real one lacks, and can choose the wrong order."], "caution": "Some of these results are doubtful; see the notes after them.", "structure": {"cell": {"a": 5.021, "c": 9.111}, "sites": [["Cs", "1a", 0, 0, 0], ["Hg", "1b", 0, 0, 0.5], ["S", "2d", "1/3", "2/3", 0.2907], ["O", "2d", "1/3", "2/3", 0.1305], ["O", "6g", 0.0539, 0.3881, 0.3461]], "relaxed_in": "r²SCAN", "starting_structure": "a calculated one from the Alexandria database"}, "values": {"magnetic_order": "ferromagnetic", "kind_of_order_is_decided_in_this_method": false, "net_moment_μB_per_formula_unit": 1.0, "magnetisation_T": 0.059, "site_moments_μB": {"Hg": 0.11, "O1": 0.04, "O2": 0.11}, "spin_polarisation_at_fermi_level_percent": -100, "whole_band_gap_of_the_insulating_spin_eV": 4.01, "with_spin_orbit": {"net_spin_moment_μB_per_formula_unit": 0.98}, "without_it_on_the_same_k_points": {"net_spin_moment_μB_per_formula_unit": 1.0}, "list_of_orders": [{"order": "parallel spins", "energy_meV_per_magnetic_atom": 0}, {"order": "no moments", "energy_meV_per_magnetic_atom": 58}]}, "ground_state": {"method": "r²SCAN", "program": "dft", "energy_above_hull_meV_per_atom": 77}, "notes_on_the_results": {"notes": ["By their coarse meshes of k-points, the list's energies can be several meV off.", "The polarisation is averaged over about 0.1 eV, and is negative since it favours the minority spin.", "The magnetic order is undecided, since a rougher run with opposed spins, which are slight within the atomic spheres, ended near or below parallel spins and wasn't followed up. The values are for the lowest of the other states.", "No state is clearly lower than this one, of those found from five collinear starts. The list's distances and energies, per Hg, are from rougher runs with fewer k-points, on the structure relaxed from parallel spins. With the full k-points, and relaxed only where that promised a gain, the best other state lies 57 meV per Hg higher. One rougher run, whose opposed spins are slight within the atomic spheres, ended 1.5 meV per Hg above parallel spins, and isn't counted among the other states. So parallel spins may lead by less or not at all.", "The ground state's Fermi level lies about 0.3 eV below a gap of about 3.5 eV, with 1 hole between them for every 12 atoms. It is a half-metal, with its gap in the majority spin."]}}